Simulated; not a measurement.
{"formula": "Cu2AlBSe4", "space_group": "I-4", "property": "point defect", "of": {"defect": "Se vacancy"}, "method": {"name": "DD-RSH-CAM supercell at one k-point, with the atoms held where r²SCAN left them after a search in PBEsol, and corrected for its size", "program": "VASP 6.6.1, with our DFT code for the band gap and the permittivities, and pydefect 0.10.1 for the correction", "known_error": "Seven anion vacancies' levels were 0.2 eV from measured ones on average."}, "notes": ["The remaining notes are on the crystal's structure and ground state.", "r²SCAN puts Cu's and Ag's filled d levels too high, so such a compound's gap is typically 0.6 to 1.1 eV too narrow, and can close."], "caution": "Some of these results are doubtful; see the notes after them.", "structure": {"cell": {"a": 5.424, "c": 10.442}, "sites": [["Cu", "2a", 0, 0, 0], ["Cu", "2c", 0, 0.5, 0.25], ["Al", "2b", 0, 0, 0.5], ["B", "2d", 0, 0.5, 0.75], ["Se", "8g", 0.222, 0.2754, 0.8645]], "relaxed_in": "r²SCAN", "starting_structure": "a calculated one from the Open Quantum Materials Database"}, "values": {"host_band_gap_eV": 3.09, "stable_charges": [2, 0, -1, -2], "transition_levels": [{"charges": "+2/0", "above_valence_band_eV": 1.0, "below_conduction_band_eV": 2.09}, {"charges": "0/-1", "above_valence_band_eV": 1.55, "below_conduction_band_eV": 1.54}, {"charges": "-1/-2", "above_valence_band_eV": 2.3, "below_conduction_band_eV": 0.79}]}, "ground_state": {"method": "r²SCAN", "program": "our DFT code", "energy_above_hull_meV_per_atom": 35, "magnetic_order": "none"}, "notes_on_the_results": {"notes": ["Charges from +2 to −2 were calculated, in a supercell of 48 atoms whose images lie 10.0 Å apart. There, at one mean-value k-point, away from Γ, VASP relaxed 16 defect structures with PBEsol, and then, with r²SCAN, the best at each charge that the defect held. A relaxation stops, often at its first step in the second functional, once it is predicted to gain under 4 meV more in the first or 8 meV in the second, and that gain is counted. One that runs out of steps may have up to 50 meV left. The size correction (after Kumagai and Oba) uses a static permittivity of 9.5.", "VASP then ran DD-RSH-CAM on six of the defect's structures and on the perfect cell, with the atoms held. Those are the states that were stable in r²SCAN or might become so, and the hybrid hasn't tested any other charge. The valence-band top is the perfect cell's highest level, moved by r²SCAN's step from its k-point to the true top, and the gap of 3.1 eV is DD-RSH-CAM's by our DFT code. DD-RSH-CAM's share of exact exchange falls from 100% at short range to 13% at long range, which is the inverse of the crystal's electronic permittivity, and is half way between at 0.4 Å. In our tests DD-RSH-CAM gives Cu₂O its measured gap, but makes those of CuCl, CuBr and CuI 0.5 to 0.8 eV too wide.", "As the Fermi level rises through the gap, the defect's charge goes from +2 to 0, then −1, then −2. (+2/0) lies 1.00 eV above the valence-band top and 2.09 eV below the conduction-band bottom. It takes more than one electron at once (negative U), and there the charge +1 lies 0.57 eV higher. (0/−1) lies 1.55 eV above the valence-band top and 1.54 eV below the conduction-band bottom. (−1/−2) lies 2.30 eV above the valence-band top and 0.79 eV below the conduction-band bottom.", "Counting from the valence-band top, the study from r²SCAN's energies, in HSE06's gap of 2.6 eV, has (+2/0) at 0.45 eV; (0/−1) at 1.29 eV; (−1/−2) at 1.87 eV. That puts (+2/0) 2.19 eV, (0/−1) 1.34 eV and (−1/−2) 0.77 eV below HSE06's conduction-band bottom.", "At a charge of +2, one Al atom nearby moves 1.2 Å away from the site, and then has 3 Se at 2.35 Å and 2 Cu at 2.65 Å. At a charge of 0, one Cu atom nearby moves 2.1 Å, into the empty site, and then has 1 B at 2.08 Å, 1 Cu at 2.38 Å and 1 Al at 2.52 Å. At a charge of −1, with one unpaired electron and 53% of the atoms' spin on one B and one Cu, one Cu atom nearby moves 2.1 Å, into the empty site, and then has 1 B at 2.02 Å, 1 Cu at 2.36 Å and 1 Al at 2.44 Å. At a charge of −2, one Cu atom nearby moves 2.3 Å, into the empty site, and then has 1 B at 1.95 Å, 1 Cu at 2.33 Å and 1 Al at 2.35 Å.", "At a charge of 0, DD-RSH-CAM leaves a force of 0.9 eV/Å, net of any in the perfect cell, on an atom, so that state might gain up to some tenths of an eV by relaxing.", "At a charge of 0, −1 and −2 it has in effect become Cu on Se's site beside a vacancy of Cu. No barrier to that change was calculated, so a plain vacancy may persist, with other levels. Only the nearest neighbours are listed, so longer bonds may be left out."]}, "run_times": {"this_property": ["Our DFT code, r²SCAN DFPT permittivity and Born charges with their ground state (8 atoms, 5×5×5 k-mesh, further k-points of its own for the field's response): 18 s on 16 vCPUs (AMD EPYC).", "Our DFT code, RPA@r²SCAN dielectric matrix at one q-point with its ground state (8 atoms, 4 k-points, 641 empty bands, 150 eV screening cutoff): 10 s on 16 vCPUs (AMD EPYC).", "Our DFT code, DD-RSH-CAM single point (8 atoms, 75 k-points): 41 s on 16 vCPUs (AMD EPYC).", "Our DFT code, DD-RSH-CAM's screened stand-in single point with band energies (8 atoms, 75 k-points, bands at 3 k-points): 64 s on 16 vCPUs (AMD EPYC).", "Our DFT code, r²SCAN single point (8 atoms, 75 k-points): 7 s on 4 vCPUs (AMD EPYC).", "Our DFT code, HSE06 single point with band energies (8 atoms, 75 k-points, bands at 3 k-points): 53 s on 16 vCPUs (AMD EPYC).", "Our DFT code, r²SCAN single point with band energies (8 atoms, 128 k-points, bands at 4 k-points): 8 s on 4 vCPUs (AMD EPYC).", "Our DFT code, r²SCAN DFPT Γ-point phonons, permittivity and Born charges with their ground state (8 atoms, 5×5×5 k-mesh, further k-points of its own for the field's response): 35 s on 16 vCPUs (AMD EPYC).", "pydefect, finite-size charge corrections, 26 runs: 2 to 5 s each on 4 vCPUs, summing to 62 s.", "Its runs, timed or not, include those on the perfect crystal, and the semilocal search for the defect's structures."]}}